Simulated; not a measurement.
{"material": "amorphous SiO₂/largely crystalline HfO₂ with an oxide layer of 75% Mg and 25% Ta", "family": "dipole layers between amorphous silica and largely crystalline hafnia", "design": {"dopant": "Mg", "codopant": "Ta", "share": 25}, "added_cations_1e14_per_cm2": {"Mg": 5.44, "Ta": 1.81}, "method": "Learned potentials made this structure. NEP89 quenched the two films, and PET-MAD relaxed them, and then, with every mass set to 25 u, melted the middle of the stack at 5000 K, held it at 3200 K for 4.5 ps, cooled it to 1400 K in 9 ps and then to 100 K, and relaxed it. r²SCAN at 500 eV (PAW, Γ point, dipole correction) then relaxed it for up to 12 steps, towards 0.12 eV/Å. Atoms tagged 0 stayed where the potentials put them, and those tagged 2 moved as one body. The undoped stacks' and crystalline oxides' values were calculated beforehand in the DFT code, with the same PAW files. A threshold shift is the vacuum step of a blank, which is the same stack with a layer of HfO₂, less this stack's.", "check_against_measurements": "This method missed its check: for six elements, differences between mean shifts were 0.32 V off, where 0.25 was allowed and predicting no change gives 0.44. That supports a large change's direction, and not its size. The other quantities are unchecked.", "limits": "There is no silicon channel, gate metal or fixed charge, and the layer was put at the interface by hand. The potentials have no explicit long-range electrostatics. PET-MAD's energies favour large dipoles more than r²SCAN's do, so it probably exaggerates differences between layers. The slab's free faces can set its gap. The melt's height is fixed by an assumed volume for each oxide, which the added thickness mostly repeats.", "note": "This is one small glass. Its step scatters from glass to glass by 0.6 to 1.2 V, depending on the layer, so only the mean of many is a prediction. A state's shares are as the DFT code divides it among the atoms, and another division would give other shares.", "zero_of_the_shifts": "The blank only adds HfO₂ to HfO₂, which should shift nothing, yet its vacuum step lies 0.26 ± 0.05 V from that of the stack with no layer, for an unknown cause. So the zero of these shifts is unsure by about that much, and those from the blank were mostly more negative than the measured ones.", "threshold_shift_of_all_cells_V": {"mean": -0.267, "standard_error": 0.081, "cells": 128, "mean_from_the_stack_with_no_layer": -0.003}, "r2SCAN": {"vacuum_step_hafnia_less_silica_eV": -1.758, "slab_gap_eV": 3.828, "highest_filled_state_shares": {"O": 0.94, "Si": 0.04, "Hf": 0.0, "Mg": 0.02, "Ta": 0.0}, "lowest_empty_state_shares": {"O": 0.39, "Si": 0.0, "Hf": 0.6, "Mg": 0.0, "Ta": 0.0}, "threshold_shift_V": 0.792, "largest_force_left_eV_per_angstrom": 0.111, "dopants": {"Mg": {"effective_coordination_number": 3.94, "oxygen_bond_angstrom": 1.978, "share_of_its_oxygens_on_Si": 0.44, "share_of_its_oxygens_on_Hf": 0.5}, "Ta": {"effective_coordination_number": 4.78, "oxygen_bond_angstrom": 1.93, "share_of_its_oxygens_on_Si": 0.3, "share_of_its_oxygens_on_Hf": 0.5}}, "Si_O_Si_bridges": 43, "oxygens_on_one_Si": 10, "O_O_bonds": 0}, "HSE06_on_that_structure": {"vacuum_step_hafnia_less_silica_eV": -1.874, "slab_gap_eV": 4.935}, "structure_from_the_learned_potentials": {"cell_angstrom": [10.5, 10.5, 28.0], "elements": "O Si Si Si O O O Si O O O O O O O Si O O Si Si O O Si O O Si O O Si O Si O Si O Si O O O Si O O O O O Si Si O O O Si O O O O Si O O Si O O O O O Si O Si O Si Si Si O O O O Hf O O O Hf Hf O Hf O Hf Hf O O Hf O O O O Hf O O O O Hf Hf O O O Hf O O Hf O O O O Hf O Hf Hf O O Hf Hf Hf O O O O O O O O O Hf O O Hf Hf Hf Hf O O O O Hf O O O O Mg Mg O Mg Mg Ta O O Ta Mg O Mg O O O O O O O", "tags": "0001010110010101001110110111000101111000000100001001010101111010110001011212121111122222121211121222222211212221121212112122121111212212112221111111111111111111111", "positions_angstrom": [[7.743, 0.365, 5.386], [9.655, 6.299, 8.005], [7.18, 1.645, 6.261], [8.736, 7.259, 10.828], [1.966, 5.513, 5.588], [2.642, 3.972, 9.496], [10.245, 7.582, 7.22], [2.386, 9.567, 10.146], [1.624, 0.388, 10.699], [6.762, 8.245, 5.192], [7.498, 1.3, 7.839], [9.542, 0.666, 10.16], [8.402, 5.485, 7.354], [5.503, 10.371, 12.637], [0.429, 5.288, 7.926], [6.664, 0.953, 13.136], [3.124, 0.401, 6.612], [3.268, 7.054, 7.35], [1.813, 8.279, 12.658], [1.652, 3.802, 10.789], [7.227, 6.77, 10.708], [9.973, 4.476, 5.634], [5.649, 6.448, 10.93], [5.199, 7.737, 11.844], [5.882, 6.712, 7.179], [0.388, 5.849, 12.537], [8.956, 8.821, 11.086], [7.134, 10.203, 9.969], [1.796, 0.036, 7.482], [5.55, 1.588, 6.062], [4.544, 6.226, 7.937], [1.701, 8.379, 11.036], [3.195, 3.532, 8.029], [9.447, 6.75, 9.506], [0.032, 1.461, 15.589], [9.348, 0.292, 15.658], [9.496, 6.706, 12.17], [1.057, 1.199, 8.377], [6.973, 10.341, 8.388], [4.412, 6.795, 5.052], [4.245, 4.676, 7.555], [9.366, 8.758, 5.2], [4.045, 2.17, 8.137], [5.51, 5.033, 11.665], [7.913, 9.271, 5.781], [8.308, 4.665, 5.957], [7.144, 5.593, 5.153], [2.264, 9.379, 8.528], [2.393, 3.357, 12.087], [2.872, 6.86, 5.773], [5.365, 10.351, 8.03], [4.818, 6.472, 9.522], [7.734, 9.245, 7.429], [3.945, 9.669, 10.582], [6.051, 6.814, 5.567], [0.456, 2.787, 10.342], [7.751, 3.126, 5.931], [8.433, 10.323, 10.952], [7.064, 5.536, 13.829], [2.004, 4.211, 15.573], [10.316, 5.365, 13.95], [1.903, 3.441, 7.017], [1.758, 6.68, 12.958], [0.908, 4.65, 6.494], [0.741, 5.126, 11.161], [4.59, 9.216, 11.994], [0.64, 10.018, 6.511], [0.274, 8.526, 6.02], [4.538, 0.976, 7.18], [0.517, 1.272, 9.903], [1.712, 7.989, 5.382], [8.017, 0.376, 12.412], [10.249, 2.688, 14.687], [2.238, 5.678, 21.127], [9.845, 2.224, 18.777], [10.211, 2.183, 20.92], [6.262, 7.412, 19.267], [2.239, 9.179, 21.13], [4.808, 2.315, 18.846], [4.872, 5.715, 18.774], [2.901, 1.852, 18.425], [9.996, 5.595, 18.736], [6.249, 5.805, 17.18], [3.704, 9.177, 22.527], [6.369, 0.434, 21.425], [7.484, 2.186, 21.128], [4.956, 5.684, 20.943], [6.369, 7.432, 21.425], [0.937, 5.704, 17.378], [4.999, 0.431, 22.9], [1.347, 0.477, 15.43], [7.815, 3.934, 22.944], [10.079, 9.169, 18.874], [3.802, 0.473, 16.002], [8.805, 3.958, 18.987], [7.481, 9.184, 21.13], [2.68, 7.856, 15.76], [3.704, 2.177, 22.527], [8.961, 2.183, 22.508], [10.253, 7.433, 22.874], [7.813, 0.436, 22.943], [10.21, 5.682, 20.92], [3.703, 5.678, 22.525], [4.956, 9.183, 20.944], [0.866, 7.462, 19.313], [2.063, 0.401, 17.437], [2.556, 7.427, 22.943], [8.929, 7.449, 18.518], [2.556, 3.928, 22.943], [5.0, 7.429, 22.9], [1.124, 0.428, 21.408], [6.161, 1.749, 17.319], [2.275, 7.493, 17.697], [1.124, 3.928, 21.405], [3.66, 4.124, 19.201], [2.556, 0.427, 22.948], [7.309, 3.934, 17.208], [8.961, 5.682, 22.507], [2.356, 3.969, 17.608], [0.83, 3.822, 19.165], [10.255, 3.929, 22.876], [6.18, 3.904, 19.06], [10.252, 0.432, 22.876], [5.0, 3.931, 22.901], [4.183, 3.162, 16.841], [4.957, 2.184, 20.944], [5.685, 0.428, 19.365], [6.598, 0.788, 14.822], [5.089, 9.061, 18.847], [3.767, 7.379, 19.095], [2.239, 2.176, 21.129], [7.572, 7.311, 17.08], [1.124, 7.429, 21.405], [8.96, 9.182, 22.508], [7.643, 0.466, 16.776], [7.483, 5.683, 21.128], [3.446, 5.756, 17.248], [8.568, 2.316, 17.114], [7.814, 7.432, 22.942], [6.369, 3.933, 21.426], [10.209, 9.182, 20.92], [6.4, 3.51, 15.4], [0.789, 0.388, 19.228], [8.766, 0.186, 18.501], [2.725, 9.632, 14.838], [2.742, 3.568, 13.875], [4.323, 2.455, 13.99], [10.276, 9.059, 15.311], [0.023, 4.415, 15.558], [5.819, 4.269, 13.462], [3.301, 8.992, 13.042], [3.244, 9.444, 18.072], [4.969, 1.952, 15.613], [8.673, 6.447, 14.082], [0.693, 9.072, 17.206], [3.077, 5.989, 15.256], [0.854, 8.998, 13.697], [6.557, 2.513, 12.77], [8.813, 5.293, 16.791], [8.657, 7.844, 15.487], [6.595, 9.156, 17.238], [4.219, 5.036, 14.07], [0.586, 2.071, 17.116]]}, "structure_after_r2SCAN": {"cell_angstrom": [10.5, 10.5, 28.0], "elements": "O Si Si Si O O O Si O O O O O O O Si O O Si Si O O Si O O Si O O Si O Si O Si O Si O O O Si O O O O O Si Si O O O Si O O O O Si O O Si O O O O O Si O Si O Si Si Si O O O O Hf O O O Hf Hf O Hf O Hf Hf O O Hf O O O O Hf O O O O Hf Hf O O O Hf O O Hf O O O O Hf O Hf Hf O O Hf Hf Hf O O O O O O O O O Hf O O Hf Hf Hf Hf O O O O Hf O O O O Mg Mg O Mg Mg Ta O O Ta Mg O Mg O O O O O O O", "tags": "0001010110010101001110110111000101111000000100001001010101111010110001011212121111122222121211121222222211212221121212112122121111212212112221111111111111111111111", "positions_angstrom": [[7.743, 0.365, 5.386], [9.655, 6.299, 8.005], [7.18, 1.645, 6.261], [8.726, 7.134, 10.845], [1.966, 5.513, 5.588], [2.624, 3.932, 9.49], [10.245, 7.582, 7.22], [2.413, 9.502, 10.137], [1.708, 0.352, 10.693], [6.762, 8.245, 5.192], [7.498, 1.3, 7.839], [9.617, 0.486, 10.151], [8.402, 5.485, 7.354], [5.558, 10.182, 12.588], [0.429, 5.288, 7.926], [6.698, 0.762, 13.105], [3.124, 0.401, 6.612], [3.268, 7.054, 7.35], [1.824, 8.122, 12.593], [1.627, 3.726, 10.758], [7.251, 6.558, 10.708], [9.973, 4.476, 5.634], [5.666, 6.289, 10.926], [5.245, 7.572, 11.858], [5.882, 6.712, 7.179], [0.411, 5.709, 12.493], [8.865, 8.692, 11.132], [7.151, 10.187, 9.964], [1.796, 0.036, 7.482], [5.55, 1.588, 6.062], [4.544, 6.226, 7.937], [1.681, 8.311, 10.987], [3.195, 3.532, 8.029], [9.468, 6.738, 9.506], [0.053, 1.168, 15.546], [9.383, -0.01, 15.623], [9.513, 6.583, 12.176], [1.057, 1.199, 8.377], [6.973, 10.341, 8.388], [4.412, 6.795, 5.052], [4.245, 4.676, 7.555], [9.366, 8.758, 5.2], [4.045, 2.17, 8.137], [5.51, 4.872, 11.666], [7.913, 9.271, 5.781], [8.308, 4.665, 5.957], [7.144, 5.593, 5.153], [2.264, 9.379, 8.528], [2.364, 3.312, 12.066], [2.872, 6.86, 5.773], [5.365, 10.351, 8.03], [4.826, 6.4, 9.531], [7.734, 9.245, 7.429], [3.978, 9.505, 10.559], [6.051, 6.814, 5.567], [0.43, 2.692, 10.37], [7.751, 3.126, 5.931], [8.456, 10.218, 10.939], [7.1, 5.314, 13.847], [2.023, 3.894, 15.53], [10.379, 5.183, 13.91], [1.903, 3.441, 7.017], [1.8, 6.52, 12.858], [0.908, 4.65, 6.494], [0.696, 5.039, 11.081], [4.62, 9.044, 11.964], [0.64, 10.018, 6.511], [0.274, 8.526, 6.02], [4.538, 0.976, 7.18], [0.552, 1.189, 9.912], [1.712, 7.989, 5.382], [8.084, 0.273, 12.406], [10.253, 2.405, 14.657], [2.255, 5.314, 21.071], [9.847, 1.882, 18.733], [10.228, 1.819, 20.864], [6.284, 7.061, 19.212], [2.256, 8.814, 21.074], [4.822, 1.959, 18.792], [4.878, 5.364, 18.722], [2.917, 1.509, 18.38], [10.01, 5.252, 18.684], [6.258, 5.465, 17.142], [3.721, 8.813, 22.471], [6.386, 0.07, 21.369], [7.501, 1.821, 21.072], [4.973, 5.319, 20.887], [6.386, 7.068, 21.369], [0.943, 5.371, 17.324], [5.016, 0.067, 22.844], [1.385, 0.201, 15.405], [7.831, 3.57, 22.888], [10.098, 8.823, 18.825], [3.85, 0.146, 15.962], [8.823, 3.62, 18.952], [7.498, 8.82, 21.074], [2.701, 7.554, 15.724], [3.721, 1.813, 22.471], [8.978, 1.818, 22.452], [10.27, 7.068, 22.818], [7.83, 0.071, 22.887], [10.226, 5.317, 20.864], [3.72, 5.313, 22.469], [4.973, 8.819, 20.888], [0.892, 7.118, 19.261], [2.084, 0.06, 17.403], [2.573, 7.063, 22.887], [8.948, 7.112, 18.482], [2.573, 3.563, 22.887], [5.016, 7.065, 22.844], [1.141, 0.063, 21.352], [6.176, 1.415, 17.264], [2.3, 7.161, 17.659], [1.141, 3.563, 21.349], [3.671, 3.777, 19.151], [2.573, 0.063, 22.892], [7.32, 3.605, 17.16], [8.978, 5.317, 22.451], [2.365, 3.628, 17.561], [0.844, 3.479, 19.116], [10.271, 3.565, 22.82], [6.192, 3.548, 19.009], [10.268, 0.068, 22.82], [5.016, 3.567, 22.845], [4.191, 2.831, 16.799], [4.974, 1.82, 20.888], [5.722, 0.074, 19.312], [6.643, 0.537, 14.771], [5.117, 8.72, 18.787], [3.789, 7.04, 19.056], [2.256, 1.812, 21.073], [7.583, 6.969, 17.055], [1.14, 7.064, 21.349], [8.977, 8.818, 22.452], [7.661, 0.137, 16.72], [7.5, 5.319, 21.072], [3.454, 5.428, 17.207], [8.568, 1.977, 17.084], [7.831, 7.068, 22.886], [6.386, 3.569, 21.37], [10.226, 8.818, 20.864], [6.405, 3.216, 15.359], [0.826, 0.025, 19.184], [8.798, -0.163, 18.44], [2.762, 9.34, 14.815], [2.783, 3.277, 13.84], [4.312, 2.12, 13.941], [10.303, 8.756, 15.285], [0.047, 4.146, 15.482], [5.863, 4.058, 13.437], [3.317, 8.813, 12.99], [3.276, 9.107, 18.029], [4.984, 1.641, 15.559], [8.706, 6.234, 14.045], [0.712, 8.738, 17.159], [3.091, 5.69, 15.229], [0.872, 8.786, 13.668], [6.551, 2.319, 12.736], [8.823, 4.974, 16.764], [8.682, 7.564, 15.494], [6.618, 8.817, 17.196], [4.252, 4.741, 14.075], [0.589, 1.741, 17.085]]}, "run_times": ["melt and quench of 2 cells with the learned potential PET-MAD, 64 runs (163 atoms): 2,509 to 5,820 s each on 4 vCPUs (AMD EPYC, Intel Xeon).", "r²SCAN relaxation, 128 runs (163 atoms): 96 to 949 s each on 16 vCPUs (AMD EPYC, Intel Xeon).", "HSE06 single point, 4 runs (163 atoms): 372 to 1,101 s each on 16 vCPUs (AMD EPYC, Intel Xeon)."]}